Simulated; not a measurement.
{"formula": "TiMoN2", "space_group": "P4/mmm", "property": "phonon spectrum", "method": {"name": "harmonic phonons by finite displacements in r²SCAN", "program": "Our DFT code for the forces and phonopy 4.13 for the dynamical matrices, with our own scripts for the force constants, their interpolation and the sums", "known_error": "In our tests of r²SCAN, 11 of 136 crystals with a measured structure had an imaginary mode, and in 7 crystals whose lowest mode was at 20i to 73i cm⁻¹, VASP's lay within 9 cm⁻¹ of it. Those tests had phonopy's usual interpolation, and not this one, which hasn't been tested against measurement. It's least sure for the softest sound waves, which it can make too stiff or too soft, above all in layers, chains or molecules."}, "notes": ["The force constants are from frozen waves at 10 distinct wavevectors, on a superlattice that is at least 12 Å across.", "The electrons are smeared by 0.15 eV, which weakens any anomaly that comes from the Fermi surface.", "The zone's boundary is listed only where a wave doubles the cell.", "The k-points can move a metal's low modes far: in our tests a denser mesh raised one by half in one metal, and made a large imaginary one real in another.", "The spectrum is that of this magnetic state, and weak moments that the real metal lacks could hide an instability.", "A negative frequency is an imaginary one."], "caution": "Some of these results are doubtful; see the notes after them.", "values": {"has_imaginary_modes": true, "most_imaginary_frequency_cm-1": -272, "most_imaginary_at": "M", "highest_frequency_cm-1": 628, "optical_frequencies_at_gamma_cm-1": [-186, -39, -39, 327, 382, 382, 461, 461, 522], "frequencies_at_zone_boundary_cm-1": {"M": [-272, -272, -84, 37, 213, 213, 390, 459, 459, 497, 497, 521], "A": [-250, -250, 156, 182, 228, 228, 455, 455, 482, 482, 490, 627], "X": [88, 140, 143, 151, 194, 232, 331, 475, 511, 514, 582, 621], "R": [102, 109, 154, 154, 204, 208, 461, 462, 520, 554, 600, 609], "Z": [102, 102, 107, 107, 173, 187, 403, 403, 415, 415, 481, 628]}, "dispersion_cm-1": {"(ζ, 0, 0)": {"ζ = 0": [-186, -39, -39, 0, 0, 0, 327, 382, 382, 461, 461, 522], "ζ = 1/8*": [-172, -66, -22, 65, 78, 118, 340, 411, 416, 476, 487, 524], "ζ = 1/4*": [-131, -51, 91, 107, 123, 197, 350, 448, 462, 523, 525, 555], "ζ = 3/8*": [-35, 103, 134, 146, 164, 229, 340, 468, 498, 518, 567, 606], "ζ = 1/2": [88, 140, 143, 151, 194, 232, 331, 475, 511, 514, 582, 621]}, "(ζ, ζ, 0)": {"ζ = 0": [-186, -39, -39, 0, 0, 0, 327, 382, 382, 461, 461, 522], "ζ = 1/8*": [-156, -113, 90, 93, 100, 155, 343, 395, 448, 464, 523, 534], "ζ = 1/4": [-157, -92, 107, 168, 177, 192, 351, 394, 468, 493, 516, 616], "ζ = 3/8*": [-226, -134, -103, -41, 198, 204, 381, 440, 492, 493, 523, 561], "ζ = 1/2": [-272, -272, -84, 37, 213, 213, 390, 459, 459, 497, 497, 521]}, "(0, 0, ζ)": {"ζ = 0": [-186, -39, -39, 0, 0, 0, 327, 382, 382, 461, 461, 522], "ζ = 1/8*": [-165, -48, -48, 51, 51, 80, 358, 389, 389, 457, 457, 538], "ζ = 1/4*": [-88, -40, -40, 92, 92, 142, 401, 401, 418, 444, 444, 578], "ζ = 3/8*": [64, 64, 112, 112, 128, 180, 405, 405, 425, 425, 465, 614], "ζ = 1/2": [102, 102, 107, 107, 173, 187, 403, 403, 415, 415, 481, 628]}}, "density_of_states": {"bin_width_cm-1": 40, "percent_of_modes": [1, 3, 8, 11, 8, 6, 0, 0, 1, 2, 7, 12, 10, 6, 7, 5], "percent_imaginary": 11.2}, "mean_frequency_cm-1": null, "zero_point_energy_meV_per_atom": null, "vibrational_entropy_J_per_K_mol_atoms": null, "isochoric_heat_capacity_J_per_K_mol_atoms": null}, "structure": {"cell": {"a": 3.03, "c": 4.3}, "sites": [["Ti", "1a", 0, 0, 0], ["Mo", "1d", 0.5, 0.5, 0.5], ["N", "1b", 0, 0, 0.5], ["N", "1c", 0.5, 0.5, 0]], "relaxed_in": "r²SCAN", "starting_structure": "an ordered model of a disordered alloy, made by putting other elements into a structure from the Materials Project or the Crystallography Open Database and relaxing it with the learned potential PET-OMat"}, "ground_state": {"method": "r²SCAN", "program": "our DFT code", "energy_above_hull_meV_per_atom": 195, "magnetic_order": "antiferromagnetic"}, "notes_on_the_results": {"notes": ["For the interpolation, each force constant is shared among its pair's periodic images, with weights that fall as the seventh power of their distance, and the shares are then adjusted to meet Born and Huang's conditions of rotational invariance and zero stress. That leaves the modes at the superlattice's own wavevectors as they were calculated.", "The imaginary modes weren't calculated again with more k-points, although too few can make one where the bands are steep.", "There are imaginary modes at 7 of the 10 wavevectors that were calculated. The lowest calculated mode is 272i cm⁻¹ at M. It has 80% of its kinetic energy on Mo and 19% on N, and moves the atoms mostly perpendicular to c. N moves furthest. So in r²SCAN the crystal would distort at 0 K, but that functional can invent such a mode in a magnetic metal. In our test it gave a stable ferromagnet (hcp Co) a mode of about 250i cm⁻¹ in two codes, where PBEsol has a real one at 266 cm⁻¹. But 11% of the modes in its spectrum are imaginary, against 1% in that test.", "The sums over the modes don't count as values, since they need every mode to be real. With every imaginary mode, which is 11.2% of all, taken as a real one of the same size, the sums over the zone give a mean frequency of 317 cm⁻¹, a zero-point energy of 58.9 meV per atom, and at 298 K an entropy of 23.7 and a heat capacity of 19.9 J/(K·mol of atoms). The lowest gap in the spectrum runs from 232 to 327 cm⁻¹.", "The forces are those of its calculated antiferromagnetic order at 0 K.", "The dispersion's lines are in the reciprocal axes of the conventional cell, and run from Γ up to the wave that doubles the primitive cell. A point with * is interpolated, which is least sure for the lowest branches, and can make a real mode imaginary, or an imaginary one real.", "The remaining notes are on the crystal's structure and ground state.", "Only some starts reach its moments, and DFT often gives such a metal moments that the real one lacks, so this one's may not be real."]}, "run_times": {"this_property": ["Our DFT code, r²SCAN single point, 30 runs (spin-polarised): from 10 s (8 atoms, 2,000 k-points) to 7.7 min (32 atoms, 500 k-points) on 16 vCPUs, summing to 87 min.", "phonopy, phonon spectrum and thermal properties from given force constants (4 atoms): 2 s on 4 vCPUs (AMD EPYC).", "phonopy, phonon spectrum and thermal properties from given force constants (4 atoms): 1 s on 1 vCPU (Intel Xeon).", "phonopy, phonon density of states from given force constants (4 atoms): 1 s on 1 vCPU (Intel Xeon).", "phonopy, phonon dispersion from given force constants (4 atoms): 1 s on 1 vCPU (Intel Xeon).", "Together these used 23 vCPU-hours."]}}